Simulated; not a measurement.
{"formula": "Rb3Ti2Cl9", "space_group": "Cmc2_1", "property": "surface energy and band edges", "of": {"face": "(0 0 1)", "terminations": ["Rb, with 3 Cl at 0.25 Å beneath it as cut", "Rb, with 3 Cl at 0.24 Å beneath it as cut"]}, "method": {"name": "r²SCAN+U+rVV10 (U = 1.4 eV on Ti) on a slab", "program": "dft"}, "notes": ["The cut breaks 14.1 Rb–Cl (3.41 to 3.52 Å) bonds per nm², for the two new faces together.", "The slab's two sides differ, so its energy and stress are their means, and any pair of numbers is in the order of the terminations.", "With a U, the d or f electrons at a face may have several states, and no other was sought.", "The slab is bare and stoichiometric. A learned potential (PET-OMat) chose its cut.", "The remaining notes are on the crystal's structure and ground state.", "In our tests on five chlorides and bromides, the gap in r²SCAN with a U was up to 1.5 eV too narrow.", "r²SCAN+U+rVV10 can choose the wrong magnetic order, or give one to a crystal that really has none.", "A U can give moments to a compound with one d electron that really has none, as it does the metal SrVO₃, and VO₂, whose ions really pair.", "With a U, an order of the d orbitals can distort a crystal far more than it really does."], "caution": "Some of these results are doubtful; see the notes after them.", "structure": {"cell": {"a": 6.972, "b": 12.233, "c": 17.652}, "sites": [["Rb", "4a", 0, 0.0071, 0], ["Rb", "4a", 0, 0.3246, 0.3247], ["Rb", "4a", 0, 0.3365, 0.6774], ["Ti", "4a", 0, 0.3373, 0.0951], ["Ti", "4a", 0, 0.3428, 0.9085], ["Cl", "4a", 0, 0.1707, 0.1634], ["Cl", "4a", 0, 0.1785, 0.838], ["Cl", "4a", 0, 0.4986, 0.0048], ["Cl", "8b", 0.2375, 0.2592, 0.0004], ["Cl", "8b", 0.245, 0.4253, 0.8386], ["Cl", "8b", 0.2481, 0.0867, 0.6632]], "relaxed_in": "r²SCAN+U+rVV10 (U = 1.4 eV on Ti)", "starting_structure": "a calculated one from the Materials Cloud three-dimensional crystals database, as copied in the data set Massive Atomic Diversity", "slab": {"atoms": 56, "thickness_A": 35.3, "surface_cell": {"a": 6.97, "b": 7.04, "gamma": 119.7}}}, "values": {"mean_surface_energy_J_per_m2": null, "ionisation_energy_eV": null, "electron_affinity_eV": null}, "ground_state": {"method": "r²SCAN+U+rVV10", "program": "dft", "energy_above_hull_meV_per_atom": 0, "magnetic_order": "ferromagnetic", "kind_of_order_is_decided_in_this_method": false}, "notes_on_the_results": {"notes": ["As cut, the slab has an electric field inside, from a polar cut or from charge that passes between its sides, and it wasn't relaxed. Another termination of this face needn't have one. Such a field tilts a slab's levels, and makes its energy depend on its thickness. So its figures are unreliable, and none is given as a value.", "The remaining notes are on the crystal's structure and ground state.", "The crystal's relaxation began in space group P6_3/mmc with 28 atoms in the primitive cell, and didn't keep that symmetry.", "The magnetic order is undecided, since the lowest states are too close to rank with confidence.", "The gap depends on the order: in r²SCAN+U+rVV10 and on the same k-points, another state, with opposed spins and no net moment, has a gap that is 0.05 eV wider."], "on_the_method": {"known_error": "None applies, since it gives no value."}}, "run_times": {"this_property": ["The learned potential PET-OMat, first guess at the structure, which DFT may not use (28 atoms): 8 s on 4 vCPUs (AMD EPYC).", "The learned potential PET-OMat, screening and relaxations of candidate slabs, 5 runs: from 69 s (at most 96 atoms, 1 face) to 5.3 min (at most 200 atoms, 2 faces) on 16 vCPUs (AMD EPYC), summing to 15 min.", "r²SCAN+U+rVV10 relaxation in a fixed cell, 10 runs (spin-polarised): from 89 s (28 atoms, 24 k-points, 5 steps) to 11 min (56 atoms, 3 k-points, cell with vacuum, 13 steps) on 16 vCPUs (AMD EPYC), summing to 68 min.", "r²SCAN+U+rVV10 single point, 17 runs (spin-polarised): from 21 s (28 atoms, 18 k-points) to 5.5 min (84 atoms, 9 k-points, cell with vacuum) on 16 vCPUs (AMD EPYC), summing to 31 min.", "r²SCAN+U+rVV10 single point with band energies, 3 runs (spin-polarised): from 16 s (28 atoms, 12 k-points, bands at 1 k-point) to 5.5 min (84 atoms, 10 k-points, bands at 11 k-points, cell with vacuum) on 16 vCPUs (AMD EPYC), summing to 9.8 min.", "HSE06 single point (28 atoms, 12 k-points, spin-polarised): 69 s on 32 vCPUs (AMD EPYC).", "HSE06 single point, with its SCF unconverged, 4 runs (56 atoms, spin-polarised, cell with vacuum): from 6.9 min (2 k-points) to 13 min (3 k-points) on 32 vCPUs (AMD EPYC), summing to 39 min.", "Together these used 54 vCPU-hours.", "These runs were for 5 cuts of its faces together."]}}